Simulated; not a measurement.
{"formula": "VFe3Ga", "space_group": "Cmcm", "property": "magnetic moments under pressure", "method": {"name": "r²SCAN, from cells of slightly less and more volume with the shape and atoms relaxed, at 0 K", "program": "dft", "known_error": "In our tests of r²SCAN on three strongly magnetic metals, the net moment's fall with pressure was within 12% of the measured one in two of them, but three times too small in YFe₂, and in 29 crystals whose d ln m/d ln V was 1 or more, another meta-GGA found no magnetic order in half, and typically differed by a factor of two in the rest."}, "notes": ["The remaining notes are on the crystal's structure and ground state.", "r²SCAN puts the magnetic metals Cr, Fe and Co too low in energy beside many of their compounds, so one that has been made can seem unstable, most of all where that element is among its competing phases.", "r²SCAN can give a metal moments that are too large, or that the real one lacks, and can choose the wrong order."], "caution": "The crystal's structure or ground state is in some doubt; see the notes after the results.", "structure": {"cell": {"a": 4.217, "b": 13.99, "c": 4.202}, "sites": [["V", "4c", 0, 0.1522, 0.25], ["Fe", "4c", 0, 0.5452, 0.25], ["Fe", "4c", 0, 0.7497, 0.25], ["Fe", "4c", 0, 0.9538, 0.25], ["Ga", "4c", 0, 0.353, 0.25]], "relaxed_in": "r²SCAN", "starting_structure": "a calculated one from the Alexandria database"}, "values": {"log_moment_slope_with_log_volume": 1.24, "hydrostatic_bulk_modulus_GPa": 147}, "ground_state": {"method": "r²SCAN", "program": "dft", "energy_above_hull_meV_per_atom": 29, "magnetic_order": "ferrimagnetic", "kind_of_order_is_decided_in_this_method": false}, "notes_on_the_results": {"notes": ["With 2% less and more volume (steps of 0.02 in ln V), and the shape and atoms relaxed, in the same magnetic order, the pressure changes by +3.08 and −2.82 GPa, which is a bulk modulus of 147 GPa. Each 1% of volume changes a by 0.33%, b by 0.33% and c by 0.34%.", "The integral of the spin density's size, which is 1.96 μB per atom, changes by −2.50% when squeezed and by +2.44% when stretched, so d ln m/d ln V is 1.24. The net moment changes by −0.082 and +0.069 μB per formula unit.", "The remaining notes are on the crystal's structure and ground state.", "The magnetic order is undecided, since the lowest states are too close to rank with confidence."]}, "run_times": {"this_property": ["r²SCAN relaxation in a fixed cell, 8 runs (10 atoms, 720 k-points, spin-polarised, 3 steps): 19 s to 2.9 min each on 16 vCPUs, summing to 7.4 min."]}}